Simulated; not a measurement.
{"formula": "Y4Rh3Zn", "space_group": "Pmmm", "property": "surface energy and work function", "of": {"face": "(0 1 1)", "terminations": ["YRh, with YRh at 1.08 Å and YRh at 2.15 Å beneath it as cut", "YZn, with YRh at 1.10 Å beneath it as cut"]}, "method": {"name": "r²SCAN on a slab", "program": "dft", "known_error": "In our r²SCAN tests, work functions were 0.2 eV too low on average and up to 0.7 (37 faces of 16 crystals), and five elements' mean surface energies within 21% of measurement; compounds' are untested."}, "notes": ["The surface stress is rough: in our test on one face of a metal, it went from 0.8 to 1.9 N/m with the mesh and the thickness.", "The cut breaks 21.3 Y–Rh (2.97 to 2.99 Å), 10.6 Y–Y (3.40 to 3.50 Å), 10.6 Y–Zn (2.99 to 3.04 Å), 5.3 Rh–Rh (3.44 Å) and 5.3 Rh–Zn (3.46 Å) bonds per nm², for the two new faces together.", "The slab's two sides differ, so its energy and stress are their means, and any pair of numbers is in the order of the terminations.", "The slab is bare and stoichiometric. A learned potential (PET-OMat) chose its cut and starting positions, from which r²SCAN relaxed it, with its middle held. A reconstruction may have been missed, and no other thickness was tried."], "caution": "Some of these results are doubtful; see the notes after them.", "structure": {"cell": {"a": 3.454, "b": 4.879, "c": 9.734}, "sites": [["Y", "1a", 0, 0, 0], ["Y", "1c", 0, 0, 0.5], ["Y", "2r", 0, 0.5, 0.2427], ["Rh", "1f", 0.5, 0.5, 0], ["Rh", "2s", 0.5, 0, 0.2486], ["Zn", "1h", 0.5, 0.5, 0.5]], "relaxed_in": "r²SCAN", "starting_structure": "a guess, made by putting other elements into another crystal's structure, and relaxing or resizing it with learned potentials", "slab": {"atoms": 24, "thickness_A": 13.1, "surface_cell": {"a": 3.45, "b": 10.89, "gamma": 90.0}}}, "values": {"mean_surface_energy_J_per_m2": 1.43, "work_function_eV": [3.2, 3.25], "mean_tensile_surface_stress_averaged_over_directions_N_per_m": 0.1, "outer_atoms_move_out_from_slab_middle_A": [{"Rh": -0.5, "Y": -0.11}, {"Zn": 0.47, "Y": -0.13}]}, "ground_state": {"method": "r²SCAN", "program": "dft", "energy_above_hull_meV_per_atom": 18, "magnetic_order": "none"}, "notes_on_the_results": {"notes": ["Relaxing forms new Rh–Zn bonds of 2.43 Å in place of severed ones.", "It moves Zn atoms by up to 1.9 Å, so the values are of a face that has rearranged, and may no longer end as it was cut.", "Another cut of this face gives 1.48 J/m², as the mean of its two sides.", "Another cut of this face gives 1.44 J/m²."]}, "run_times": {"this_property": ["The learned potential PET-OMat, first guess at the structure, which DFT may not use (8 atoms): 10 s on 4 vCPUs (AMD EPYC).", "The learned potential PET-OMat, screening and relaxations of candidate slabs, 3 runs (at most 112 atoms): from 27 s (1 face) to 3.1 min (12 faces) on 16 vCPUs, summing to 4.4 min.", "r²SCAN relaxation in a fixed cell, 6 runs (cell with vacuum): from 18 s (16 atoms, 88 k-points, 4 steps) to 3.7 min (48 atoms, 24 k-points, 5 steps) on 16 vCPUs, summing to 9.2 min.", "r²SCAN single point, 10 runs: from 13 s (8 atoms, 1,344 k-points) to 3.9 min (48 atoms, 40 k-points, cell with vacuum) on 16 vCPUs, summing to 8.9 min.", "Together these used 6.0 vCPU-hours.", "These runs were for 6 cuts of its faces together."]}}